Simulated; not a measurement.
{"formula": "K2Er2NpSe6", "space_group": "C2/m", "property": "magnetic ground state among collinear orders", "method": {"name": "r²SCAN+rVV10", "program": "Our DFT code, and our DFT code for spin–orbit coupling", "known_error": "On compounds of Ce, Yb and the actinides in our tests, it told rightly whether a magnet has a net moment or is an antiferromagnet in 29 of 41, and gave moments to 30 of 43 that have no magnetic order."}, "notes": ["The moments are spins alone, and a site's is that within a sphere whose radius is about 0.4 of its atom's shortest bond.", "A label such as Se1 counts that element's sites, in the structure's order.", "The values with spin–orbit coupling rest on a further run, with no atom moved and the spins started along c. All the others leave it out. A small change in an actinide's spin doesn't show that the coupling matters little.", "Er is calculated as trivalent, with its 4f electrons held in the core, so their moment and levels are left out. Its PAW file is pslibrary's, regenerated with an added f projector that was set by agreement with VASP.", "A partly filled 5f shell has several states in r²SCAN, and a calculation can end in one that is up to 0.1 eV per atom above the lowest, with another gap and another ranking of the magnetic orders.", "The moments on neptunium are the spins alone, without the orbital moment, which opposes the spin and is usually as large or larger. The real moments on neptunium, and their order, may be quite different, or they may vanish.", "r²SCAN puts the filled 5f levels of neptunium too high and the empty ones too low, so the real gap may be much wider than r²SCAN's.", "With spin–orbit coupling a gap in r²SCAN+rVV10 is usually too narrow, so it needn't be nearer the real one than the gap without.", "The nearest spins form triangles, whose three spins can't all be opposed. So a non-collinear order, which this search leaves out, may be lower."], "caution": "Some of these results are doubtful; see the notes after them.", "values": {"magnetic_order_without_4f_moments": "antiferromagnetic", "kind_of_order_is_decided_in_this_method": true, "net_moment_without_4f_moments_μB_per_formula_unit": 0.0, "site_moments_without_4f_moments_μB": {"Np": [3.05, -3.05], "Se1": [0.03, -0.03], "Se2": [0.03, -0.03]}, "with_spin_orbit": {"sizes_of_spin_moments_without_4f_moments_μB": {"Np": 2.87}}, "without_it_on_the_same_k_points": {"sizes_of_spin_moments_without_4f_moments_μB": {"Np": 3.04}}, "list_of_orders": [{"order": "the ground state's order (spins opposed in 2/3 of the Np–Np pairs at 7.11 Å and none at 8.04 Å)", "energy_meV_per_magnetic_atom": -1.3}, {"order": "spins opposed in 2/3 of the Np–Np pairs at 7.11 Å and all at 8.04 Å", "energy_meV_per_magnetic_atom": -1.2}, {"order": "spins opposed in none of the Np–Np pairs at 7.11 Å and all at 8.04 Å", "energy_meV_per_magnetic_atom": -0.1}, {"order": "parallel spins", "energy_meV_per_magnetic_atom": 0}]}, "structure": {"cell": {"a": 7.103, "b": 12.312, "c": 8.036, "beta": 107.26}, "sites": [["K", "4g", 0, 0.1676, 0], ["Er", "4h", 0, 0.3334, 0.5], ["Np", "2c", 0, 0, 0.5], ["Se", "4i", 0.2647, 0, 0.2972], ["Se", "8j", 0.2344, 0.1662, 0.703]], "relaxed_in": "r²SCAN+rVV10", "starting_structure": "a calculated one from the Alexandria database"}, "ground_state": {"method": "r²SCAN+rVV10", "program": "Our DFT code, and our DFT code for spin–orbit coupling", "energy_above_hull_meV_per_atom": 20}, "notes_on_the_results": {"notes": ["By their coarse meshes of k-points, the list's energies can be several meV off.", "Spins are opposed in 2/3 of the Np–Np pairs at 7.11 Å and in none at 8.04 Å. The spins form alternating (110) layers, 5.9 Å apart. With its spins parallel, the net moment is 3.00 μB per formula unit, which counts the spin outside the spheres too. The spins lie 7.1 Å or more apart and hardly couple, so they would be paramagnetic at all but the lowest temperatures.", "This is the lowest state found from six collinear starts. The list's distances and energies, per Np, are from rougher runs with fewer k-points, on the structure relaxed from parallel spins. With the full k-points, and relaxed only where that promised a gain, this state lies 1.0 meV per Np below parallel spins. Relaxing this order promised next to no gain, so its structure is the one to which the parallel start relaxed.", "The earlier builds can't add it with PAW files that hold 4f electrons in the core. The runs started from the ground state's moments, but not from its filling of the f orbitals, and may have ended in another. The two runs' gaps are 1.36 eV with the coupling and 1.53 eV without it, and the gap that is given adds that change to the ground state's own. The run with the coupling was started afresh, and also from the state without it. The starts ended within 0.1 meV per atom of each other, and the first is given."]}}